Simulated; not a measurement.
{"formula": "Ba3Rh2Bi4", "space_group": "C2/m", "property": "orbital make-up of the electronic states", "method": {"name": "r²SCAN+rVV10, with Löwdin's projections of the states", "program": "our DFT code", "known_error": "In our tests on 61 crystals, our DFT code and VASP agreed within 0.05 eV on a centre and 1 point on a share nine times in ten, but another choice of orbitals often changes a share by 10 to 60% of itself, and typically moves a centre by 0.1 eV, or by 0.3 for an early metal's d and 0.7 for a metal's p."}, "notes": ["Our DFT code projects the states on free atoms' orbitals, made orthogonal by Löwdin's method, and our own script averages over energy, so counts and shares are approximate.", "A shell's centre is the mean energy of the middle 80% of its filled states, over all its element's atoms, and its marks are the means around their 10% and 90% points. Its count includes its share of the bonds, so a formally empty shell has one too.", "Energies are from the Fermi level, and states are counted down to −12 eV, or −17 for Ba 5p, Bi 6s and Bi 6p. A shell may have gaps between its marks, so its centre is a mean and needn't be a level. Weight in a distant band can pull a mark far out, and the centre too.", "Densities of states are of both spins, and are converged to about 5%, except beside narrow peaks and in dips. Those at the Fermi level are averaged over about 0.1 eV, so beside a steep edge they take in its tail.", "The rest of the states lies in shells that aren't named, such as most elements' outer s, or in no orbital, as between the atoms. Most metals' empty p shells aren't projected on, so their neighbours' counts and shares take in part of that weight.", "The empty d shell of Ba is projected on for the shares, and not for the counts.", "The d shell of Ba is wide enough to take in part of the neighbours' states, so its weight at the Fermi level can be too high.", "These states are calculated without spin–orbit coupling, which would split Ba 5p and Bi 6p."], "structure": {"cell": {"a": 12.662, "b": 4.85, "c": 9.516, "beta": 105.25}, "sites": [["Ba", "2a", 0, 0, 0], ["Ba", "4i", 0.3865, 0, 0.312], ["Rh", "4i", 0.2937, 0, 0.6062], ["Bi", "4i", 0.1105, 0, 0.3874], ["Bi", "4i", 0.2875, 0, 0.9017]], "relaxed_in": "r²SCAN+rVV10", "starting_structure": "a calculated one from the Alexandria database"}, "values": {"filled_shells": {"Ba 5p": {"electrons_per_atom": 6.0, "centre_eV": -14.0, "lower_mark_eV": -14.3, "upper_mark_eV": -13.4}, "Rh 4d": {"electrons_per_atom": 8.6, "centre_eV": -2.17, "lower_mark_eV": -3.7, "upper_mark_eV": -0.8}, "Bi 6s": {"electrons_per_atom": 1.8, "centre_eV": -10.93, "lower_mark_eV": -11.9, "upper_mark_eV": -8.2}, "Bi 6p": {"electrons_per_atom": 3.9, "centre_eV": -2.57, "lower_mark_eV": -4.5, "upper_mark_eV": -0.7}}, "states_at_the_fermi_level_per_eV_per_atom": 0.45, "mean_states_per_eV_per_atom_in_ranges_from_the_fermi_level": {"−1.5 to 0 eV": 0.75, "−0.3 to 0 eV": 0.46, "0 to 0.3 eV": 0.54, "0 to 1.5 eV": 0.55}, "shares_at_the_fermi_level_percent": {"Rh 4d": 36, "Bi 6p": 33, "Ba 5d": 23, "Bi 6s": 2, "the rest": 6}, "states_at_the_fermi_level_per_eV_per_atom_of_its_element": {"Ba 5d": 0.31, "Rh 4d": 0.73, "Bi 6s": 0.022, "Bi 6p": 0.34}}, "ground_state": {"method": "r²SCAN+rVV10", "program": "our DFT code", "energy_above_hull_meV_per_atom": 54, "magnetic_order": "none"}, "notes_on_the_results": {"notes": ["Within 1.5 eV of the Fermi level the density of states, per eV and atom and averaged over about 0.1 eV, is highest (1.14) at −0.95 eV. Within 1.5 eV of the Fermi level it is lowest (0.41) at −0.35 eV."]}, "run_times": {"this_property": ["Our DFT code, r²SCAN+rVV10 single point with density of states, 2 runs (9 atoms, 256 k-points, 1,575-point k-mesh for the density of states): 62 to 66 s each on 16 vCPUs (AMD EPYC).", "Of these, the runs added for the analysis of the shells (methods run: r²SCAN+rVV10) used 17 vCPU-minutes.", "Of these, the runs added for the analysis of the Fermi level (methods run: r²SCAN+rVV10) used 18 vCPU-minutes.", "A calculation may also rest on runs that weren't added for it."]}}